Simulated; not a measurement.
{"formula": "TiNbO4", "space_group": "P-1", "property": "refractive index and optical absorption", "method": {"name": "r²SCAN+U by independent particles, moved to HSE06's gap, without excitons, local fields, phonons or spin–orbit coupling", "program": "dft", "known_error": "We have no test on magnets, and in our tests on 54 other crystals with direct gaps over 1.2 eV, it missed the refractive index measured below the gap by 3% on average."}, "notes": ["In a magnet one shift for all transitions is crude, and those within an ion's own shell, which colour many such crystals, are missing.", "HSE06 can hold up moments and open a false gap in a compound that is really a metal, as many with one d electron or a mixed valence are.", "The onsets share the error of HSE06's gap. In our tests on seven magnetic oxides of Ti or V, HSE06's gap was 0.9 to 2.2 eV wider than the measured one.", "The remaining notes are on the crystal's structure and ground state.", "r²SCAN+U can choose the wrong magnetic order, or give one to a crystal that really has none.", "A U can give moments to a compound with one d electron that really has none, as it does the metal SrVO₃, and VO₂, whose ions really pair.", "With a U, an order of the d orbitals can distort a crystal far more than it really does."], "structure": {"cell": {"a": 4.728, "b": 5.08, "c": 5.64, "alpha": 90.3, "beta": 91.18, "gamma": 90.65}, "sites": [["Ti", "2i", 0.0054, 0.2543, 0.1648], ["Nb", "2i", 0.4938, 0.2461, 0.6804], ["O", "2i", 0.228, 0.9049, 0.1162], ["O", "2i", 0.2383, 0.4125, 0.88], ["O", "2i", 0.2772, 0.4227, 0.3838], ["O", "2i", 0.2809, 0.9257, 0.6139]], "relaxed_in": "r²SCAN+U (U = 1.4 eV on Ti)", "starting_structure": "a calculated one from the Alexandria database"}, "values": {"refractive_index_at_long_wavelengths": 2.36, "electronic_permittivity": 5.57, "refractive_index_at_589_nm": 2.72, "refractive_index_at_589_nm_by_polarisation": {"along c": 2.47, "at 17° from b": 2.75, "at 16° from a": 2.92}, "birefringence_at_long_wavelengths": 0.197, "birefringence_at_589_nm": 0.451, "abbe_number": null, "onset_of_direct_absorption_at_1_per_μm_eV": 2.1, "onset_above_band_gap_eV": 0.16, "onset_of_direct_absorption_at_10_per_μm_eV": 2.35, "direct_absorption_at_589_nm_per_μm": 1.1, "efficiency_of_an_ideal_solar_cell_0.5_μm_thick_by_direct_absorption_percent": 19.7}, "ground_state": {"method": "r²SCAN+U", "program": "dft", "energy_above_hull_meV_per_atom": 0, "magnetic_order": "antiferromagnetic"}, "notes_on_the_results": {"notes": ["Every transition is moved up by 0.83 eV, which makes the least direct gap 2.00 eV, as in HSE06. The band gap in HSE06 is 1.94 eV, and without phonons nothing is absorbed between the two.", "The transition across r²SCAN+U's least direct gap is weak: its Kane energy 2|p|²/m is 0.01 eV, as a mean over polarisations. No transition at that point up to 3.0 eV higher has a mean Kane energy of 1 eV.", "Some polarisation reaches 1 per μm at 2.03 eV, and at 2.13 eV all of them do, a spread of 0.10 eV. The first polarisation lies at 41° from a and the last at 30° from c, 74° apart.", "Up to 9 eV, the mean ε₂, smoothed by 0.1 eV, has peaks of 2.5 at 2.8 eV and 7.9 at 6.4 eV.", "Light of 589 nm lies above the direct gap, so the index there is the real part of a complex one, which we haven't tested and which can change fast with the wavelength. The mean index doesn't rise from 656 nm to 486, where it is 2.55 and 2.45, so it has no Abbe number.", "Sunlight (AM1.5G) offers 16.1 mA/cm² above the band gap of 1.94 eV, of which a film 500 nm thick on a mirror, with no reflection at its front, absorbs 13.1 by direct transitions. With only the radiative loss of a perfect absorber with that gap, a film's efficiency would be 19.7%.", "The remaining notes are on the crystal's structure and ground state.", "The crystal's relaxation began in space group P2/c with 12 atoms in the primitive cell, and didn't keep that symmetry."]}, "run_times": {"this_property": ["HSE06 single point with band energies (24 atoms, 24 k-points, bands at 6 k-points, spin-polarised): 59 s on 16 vCPUs (AMD EPYC).", "r²SCAN+U single point with independent-particle optics (24 atoms, 160 k-points, 201 bands, k·p interpolation between the k-points, spin-polarised): 2.3 min on 16 vCPUs (AMD EPYC).", "r²SCAN+U single point with independent-particle optics (24 atoms, 160 k-points, 1 k-point for the optics, 70 empty bands, spin-polarised): 60 s on 16 vCPUs (AMD EPYC).", "Together these used 69 vCPU-minutes."]}}